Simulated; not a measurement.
{"material": "BePd on Si(001)", "family": "metallic compounds on silicon and germanium", "design": {"semiconductor": "Si", "face": "(001)", "contact": "BePd"}, "name": "BePd on Si(001)", "semiconductor": "Si", "semiconductor_face": "(001)", "contact": "BePd", "contact_structure": "relaxed from COD 9008808", "contact_space_group": "Pm-3m", "spin": "none, so any magnetic order is left out", "terminating_element": null, "segregated_element": null, "method": "Periodic cells of alternating semiconductor and contact, each with two interfaces and its own orientation of the contact, which takes the strain. The learned potential PET-MAD chose each cell's endings and arrangement. Our DFT code then relaxed all but the semiconductor's middle in r²SCAN (PAW, 480 eV). A barrier joins r²SCAN's Fermi level to the bulk's HSE06 band edges through the electrostatic potential in that middle, with spin–orbit coupling in the valence edge. It and the interface energy are means of the cell's two interfaces. The interface energy is against the bulk semiconductor and the strained contact, whose strain energy is the learned potential's, at the chemical potentials given, which are in the middle of any range that is left free, and against the pure element for any added atoms. That with no reservoir has each cell at the potentials that favour it least, of those that the two crystals allow. A relaxation has settled once its forces are under 0.12 eV/Å and the next step promises under 0.03 eV, or once they are under 0.35 eV/Å and two steps have gained under 0.03 eV.", "check_against_measurements": {"summary": "This method failed its comparison with measurements on such contacts. Against published barriers of 12 compound contacts on Si and Ge, half of them sputtered nitrides and most with one reading, it was 0.30 eV off (root mean square). The difference between two contacts was 0.36 eV off, which is worse than the 0.26 eV of predicting none, and had the right sign in only 7 of 18 pairs that differ by 0.2 eV or more. Three of the nitrides, including the worst miss, had an amorphous layer at the interface, which the calculation lacks, but it fails without them too. SiGe and interface energies are unchecked. So these values are this method's, and aren't known to be a real contact's.", "properties": {}}, "notes": ["every interface is clean and at 0 K; the search lets the outer 3 to 4 Å of each crystal mix, which for a reactive metal can take up most or all of the contact, as that may be only 11 Å thick", "the search is short and can miss the lowest arrangement, and the barriers have no image lowering or band bending", "the k-mesh is shifted to leave out the zone's centre, so states at a band's very edge aren't sampled; a negative barrier means that the Fermi level lies in the band, and its size is rough", "VASP supplied the band edges' small steps from the k-mesh to the true extrema, and the spin–orbit shift"], "electron_barrier_eV": 0.58, "hole_barrier_eV": 0.54, "hse06_band_gap_eV": 1.12, "interface_energy_J_per_m2": 0.56, "interface_energy_with_no_reservoir_J_per_m2": 1.38, "values_are": "means over the cells", "cells_without_a_result": 0, "barrier_standard_error_eV": 0.08, "barrier_standard_error_is": "from these cells' scatter", "chemical_potentials_against_the_elements_eV": {"Si": 0.0, "Be": -0.58, "Pd": -0.58}, "cells": [{"contact_face": "(100)", "contact_strains_percent": [-3.3, -3.3], "area_angstrom2": 59.2, "formula": "Be32Pd44Si72", "electron_barrier_eV": 0.35, "hole_barrier_eV": 0.77, "interface_energy_J_per_m2": 0.33, "k_mesh": [4, 4, 1], "largest_force_eV_per_angstrom": 0.117, "relaxation_settled": true, "thickest_mixed_layer_angstrom": 0.4, "contact_atoms": 76, "contact_atoms_over_3.6_angstrom_from_the_semiconductors": 48, "structure_from_the_learned_potential": {"lattice_angstrom": [[7.693, 0.0, 0.0], [0.0, 7.693, 0.0], [-1.932, -3.857, 38.519]], "species": ["Pd", "Pd", "Pd", "Pd", "Pd", "Pd", "Pd", "Pd", "Be", "Be", "Be", "Be", "Be", "Be", "Be", "Be", "Pd", "Pd", "Pd", "Pd", "Pd", "Pd", "Pd", "Pd", "Si", "Si", "Si", "Si", "Pd", "Pd", "Si", "Si", "Si", "Si", "Si", "Si", "Si", "Si", "Si", "Si", "Si", "Si", "Si", "Si", "Si", "Si", "Si", "Si", "Si", "Si", "Si", "Si", "Si", "Si", "Si", "Si", "Si", "Si", "Si", "Si", "Si", "Si", "Si", "Si", "Si", "Si", "Si", "Si", "Si", "Si", "Si", "Si", "Si", "Si", "Si", "Si", "Si", "Si", "Si", "Si", "Si", "Si", "Si", "Si", "Si", "Si", "Si", "Si", "Si", "Si", "Si", "Si", "Si", "Si", "Pd", "Pd", "Si", "Si", "Si", "Si", "Pd", "Pd", "Pd", "Pd", "Pd", "Pd", "Pd", "Pd", "Be", "Be", "Be", "Be", "Be", "Be", "Be", "Be", "Pd", "Pd", "Pd", "Pd", "Pd", "Pd", "Pd", "Pd", "Be", "Be", "Be", "Be", "Be", "Be", "Be", "Be", "Pd", "Pd", "Pd", "Pd", "Pd", "Pd", "Pd", "Pd", "Be", "Be", "Be", "Be", "Be", "Be", "Be", "Be"], "cartesian_positions_angstrom": [[0.009, 5.791, -16.349], [3.855, 5.791, -16.349], [1.932, 0.032, -16.323], [5.778, 0.032, -16.322], [1.932, 3.86, -16.322], [5.778, 3.86, -16.323], [0.008, 1.947, -16.316], [3.855, 1.947, -16.316], [7.701, 0.07, -14.858], [3.855, 0.071, -14.857], [7.701, 3.819, -14.853], [3.854, 3.819, -14.852], [1.931, 5.788, -14.84], [5.778, 5.789, -14.84], [1.931, 1.955, -14.756], [5.776, 1.953, -14.755], [7.7, 5.788, -13.519], [3.854, 5.789, -13.519], [1.93, 0.042, -13.396], [5.776, 0.042, -13.392], [5.776, 3.851, -13.359], [1.93, 3.851, -13.356], [7.7, 1.944, -13.244], [3.853, 1.943, -13.24], [7.7, 7.618, -11.69], [3.853, 7.617, -11.69], [7.699, 3.938, -11.682], [3.853, 3.94, -11.681], [1.93, 5.84, -11.375], [5.776, 5.834, -11.374], [3.85, 1.924, -10.366], [7.697, 1.924, -10.366], [3.852, 5.737, -10.015], [7.699, 5.737, -10.016], [1.927, 1.929, -8.975], [5.773, 1.929, -8.974], [5.776, 5.777, -8.702], [1.929, 5.778, -8.702], [1.926, 0.079, -7.486], [5.772, 3.777, -7.486], [5.772, 0.078, -7.486], [1.925, 3.777, -7.486], [3.848, 3.831, -6.123], [3.848, 0.017, -6.122], [0.001, 3.831, -6.123], [0.002, 0.018, -6.122], [3.846, 5.77, -4.76], [3.846, 1.923, -4.76], [0.0, 5.77, -4.76], [0.0, 1.923, -4.76], [5.77, 1.923, -3.4], [5.77, 5.77, -3.4], [1.923, 1.923, -3.4], [1.923, 5.77, -3.4], [5.77, 3.846, -2.04], [5.77, 7.693, -2.04], [1.923, 3.846, -2.04], [1.923, 7.693, -2.04], [0.0, 0.0, -0.68], [0.0, 3.846, -0.68], [3.846, 0.0, -0.68], [3.846, 3.846, -0.68], [0.0, 1.923, 0.68], [0.0, 5.77, 0.68], [3.846, 1.923, 0.68], [3.846, 5.77, 0.68], [1.923, 5.77, 2.04], [1.923, 1.923, 2.04], [5.77, 5.77, 2.04], [5.77, 1.923, 2.04], [1.923, 7.693, 3.4], [1.923, 3.846, 3.4], [5.77, 7.693, 3.4], [5.77, 3.846, 3.4], [3.846, 3.846, 4.76], [3.846, 0.0, 4.76], [0.0, 3.846, 4.76], [0.0, 0.0, 4.76], [3.845, 5.753, 6.123], [3.845, 1.939, 6.122], [7.69, 5.753, 6.123], [7.69, 1.939, 6.122], [5.767, 1.994, 7.485], [1.921, 1.994, 7.484], [1.921, 5.692, 7.486], [5.768, 5.692, 7.487], [5.766, 7.692, 8.701], [1.92, 7.692, 8.701], [5.767, 3.842, 8.974], [1.92, 3.842, 8.973], [7.689, 7.634, 10.015], [3.843, 7.634, 10.015], [7.69, 3.832, 10.364], [3.843, 3.832, 10.364], [1.92, 0.077, 11.367], [5.767, 0.076, 11.368], [3.844, 5.846, 11.678], [7.69, 5.845, 11.678], [3.841, 1.839, 11.689], [7.688, 1.839, 11.689], [3.843, 3.855, 13.238], [7.69, 3.856, 13.241], [1.92, 5.766, 13.342], [5.766, 5.766, 13.343], [1.92, 1.955, 13.402], [5.766, 1.955, 13.402], [3.844, 0.008, 13.513], [7.691, 0.008, 13.513], [1.921, 3.87, 14.75], [5.766, 3.87, 14.751], [5.768, 0.008, 14.834], [1.921, 0.008, 14.834], [3.844, 5.732, 14.842], [7.69, 5.733, 14.843], [3.844, 1.983, 14.855], [7.69, 1.982, 14.855], [3.845, 3.861, 16.313], [7.691, 3.861, 16.313], [1.922, 5.773, 16.308], [5.768, 5.773, 16.308], [1.922, 1.946, 16.328], [5.768, 1.946, 16.328], [3.845, 0.011, 16.343], [7.691, 0.011, 16.343], [1.922, 3.861, 17.78], [7.692, 1.941, 17.79], [1.922, 0.013, 17.781], [7.691, 5.777, 17.785], [5.768, 3.861, 17.78], [3.845, 1.941, 17.79], [5.768, 0.013, 17.781], [3.845, 5.777, 17.785], [7.692, 3.86, 19.267], [5.768, 1.937, 19.26], [7.691, 0.011, 19.254], [5.768, 5.781, 19.248], [3.845, 3.86, 19.267], [1.922, 1.937, 19.26], [3.845, 0.011, 19.254], [1.922, 5.781, 19.248], [1.923, 3.863, 20.726], [7.692, 1.934, 20.731], [1.922, 0.007, 20.723], [7.692, 5.784, 20.732], [5.769, 3.863, 20.726], [3.846, 1.934, 20.731], [5.769, 0.007, 20.724], [3.846, 5.784, 20.732]]}, "structure_relaxed_in_r2scan": {"lattice_angstrom": [[7.693, 0.0, 0.0], [0.0, 7.693, 0.0], [-1.931, -3.857, 38.455]], "species": ["Pd", "Pd", "Pd", "Pd", "Pd", "Pd", "Pd", "Pd", "Be", "Be", "Be", "Be", "Be", "Be", "Be", "Be", "Pd", "Pd", "Pd", "Pd", "Pd", "Pd", "Pd", "Pd", "Si", "Si", "Si", "Si", "Pd", "Pd", "Si", "Si", "Si", "Si", "Si", "Si", "Si", "Si", "Si", "Si", "Si", "Si", "Si", "Si", "Si", "Si", "Si", "Si", "Si", "Si", "Si", "Si", "Si", "Si", "Si", "Si", "Si", "Si", "Si", "Si", "Si", "Si", "Si", "Si", "Si", "Si", "Si", "Si", "Si", "Si", "Si", "Si", "Si", "Si", "Si", "Si", "Si", "Si", "Si", "Si", "Si", "Si", "Si", "Si", "Si", "Si", "Si", "Si", "Si", "Si", "Si", "Si", "Si", "Si", "Pd", "Pd", "Si", "Si", "Si", "Si", "Pd", "Pd", "Pd", "Pd", "Pd", "Pd", "Pd", "Pd", "Be", "Be", "Be", "Be", "Be", "Be", "Be", "Be", "Pd", "Pd", "Pd", "Pd", "Pd", "Pd", "Pd", "Pd", "Be", "Be", "Be", "Be", "Be", "Be", "Be", "Be", "Pd", "Pd", "Pd", "Pd", "Pd", "Pd", "Pd", "Pd", "Be", "Be", "Be", "Be", "Be", "Be", "Be", "Be"], "cartesian_positions_angstrom": [[0.006, 5.792, -16.32], [3.853, 5.792, -16.32], [1.93, 0.034, -16.296], [5.776, 0.034, -16.296], [1.93, 3.859, -16.301], [5.776, 3.859, -16.301], [0.006, 1.948, -16.299], [3.853, 1.948, -16.299], [7.699, 0.086, -14.828], [3.853, 0.086, -14.827], [7.699, 3.805, -14.826], [3.852, 3.805, -14.826], [1.929, 5.789, -14.829], [5.776, 5.789, -14.829], [1.93, 1.952, -14.723], [5.776, 1.952, -14.722], [7.699, 5.789, -13.489], [3.852, 5.789, -13.489], [1.929, 0.031, -13.4], [5.776, 0.031, -13.399], [5.775, 3.866, -13.366], [1.929, 3.866, -13.365], [7.699, 1.944, -13.223], [3.852, 1.944, -13.222], [7.698, 7.616, -11.706], [3.852, 7.616, -11.706], [7.698, 3.933, -11.712], [3.852, 3.933, -11.712], [1.928, 5.844, -11.353], [5.774, 5.842, -11.353], [3.851, 1.919, -10.39], [7.698, 1.919, -10.39], [3.85, 5.723, -10.032], [7.697, 5.723, -10.032], [1.928, 1.926, -8.994], [5.774, 1.926, -8.993], [5.774, 5.772, -8.705], [1.927, 5.771, -8.705], [1.926, 0.08, -7.5], [5.772, 3.768, -7.5], [5.772, 0.08, -7.5], [1.926, 3.768, -7.5], [3.849, 3.829, -6.132], [3.848, 0.018, -6.132], [0.002, 3.829, -6.132], [0.002, 0.018, -6.132], [3.846, 5.77, -4.76], [3.846, 1.923, -4.76], [0.0, 5.77, -4.76], [0.0, 1.923, -4.76], [5.77, 1.923, -3.4], [5.77, 5.77, -3.4], [1.923, 1.923, -3.4], [1.923, 5.77, -3.4], [5.77, 3.846, -2.04], [5.77, 7.693, -2.04], [1.923, 3.846, -2.04], [1.923, 7.693, -2.04], [0.0, 0.0, -0.68], [0.0, 3.846, -0.68], [3.846, 0.0, -0.68], [3.846, 3.846, -0.68], [0.0, 1.923, 0.68], [0.0, 5.77, 0.68], [3.846, 1.923, 0.68], [3.846, 5.77, 0.68], [1.923, 5.77, 2.04], [1.923, 1.923, 2.04], [5.77, 5.77, 2.04], [5.77, 1.923, 2.04], [1.923, 7.693, 3.4], [1.923, 3.846, 3.4], [5.77, 7.693, 3.4], [5.77, 3.846, 3.4], [3.846, 3.846, 4.76], [3.846, 0.0, 4.76], [0.0, 3.846, 4.76], [0.0, 0.0, 4.76], [3.846, 5.752, 6.136], [3.846, 1.939, 6.131], [7.692, 5.752, 6.136], [7.692, 1.939, 6.132], [5.769, 1.995, 7.5], [1.922, 1.995, 7.5], [1.923, 5.69, 7.507], [5.769, 5.689, 7.507], [5.769, 7.697, 8.718], [1.922, 7.697, 8.718], [5.769, 3.838, 8.993], [1.922, 3.838, 8.993], [7.692, 7.529, 10.04], [3.846, 7.529, 10.04], [7.692, 3.815, 10.386], [3.845, 3.815, 10.386], [1.923, 0.181, 11.338], [5.769, 0.181, 11.339], [3.845, 5.818, 11.71], [7.692, 5.818, 11.71], [3.845, 1.85, 11.734], [7.692, 1.85, 11.734], [3.845, 3.862, 13.244], [7.691, 3.862, 13.245], [1.922, 5.793, 13.335], [5.768, 5.793, 13.335], [1.922, 1.956, 13.444], [5.768, 1.956, 13.444], [3.845, 0.014, 13.479], [7.691, 0.014, 13.478], [1.922, 3.887, 14.734], [5.768, 3.887, 14.735], [5.768, 0.012, 14.832], [1.922, 0.012, 14.832], [3.845, 5.727, 14.828], [7.691, 5.727, 14.828], [3.845, 1.993, 14.85], [7.692, 1.993, 14.85], [3.845, 3.864, 16.311], [7.692, 3.864, 16.311], [1.922, 5.777, 16.288], [5.768, 5.777, 16.288], [1.922, 1.948, 16.331], [5.768, 1.948, 16.331], [3.845, 0.015, 16.326], [7.692, 0.015, 16.326], [1.922, 3.87, 17.773], [7.692, 1.938, 17.765], [1.922, 0.011, 17.759], [7.692, 5.783, 17.754], [5.768, 3.869, 17.773], [3.845, 1.938, 17.765], [5.768, 0.011, 17.759], [3.845, 5.783, 17.754], [7.692, 3.862, 19.256], [5.769, 1.939, 19.233], [7.692, 0.012, 19.241], [5.769, 5.785, 19.207], [3.846, 3.862, 19.256], [1.922, 1.939, 19.233], [3.846, 0.012, 19.241], [1.922, 5.785, 19.207], [1.922, 3.862, 20.71], [7.692, 1.942, 20.71], [1.922, 0.011, 20.709], [7.692, 5.78, 20.695], [5.769, 3.862, 20.71], [3.846, 1.942, 20.71], [5.769, 0.011, 20.709], [3.846, 5.78, 20.695]]}}, {"contact_face": "(110)", "contact_strains_percent": [2.6, -3.3], "area_angstrom2": 44.4, "formula": "Be22Pd28Si52", "electron_barrier_eV": 0.75, "hole_barrier_eV": 0.37, "interface_energy_J_per_m2": 0.61, "k_mesh": [6, 4, 1], "largest_force_eV_per_angstrom": 0.04, "relaxation_settled": true, "thickest_mixed_layer_angstrom": 0.0, "contact_atoms": 50, "contact_atoms_over_3.6_angstrom_from_the_semiconductors": 26, "structure_from_the_learned_potential": {"lattice_angstrom": [[3.846, 3.846, 0.0], [-7.693, 3.846, 0.0], [1.736, 1.578, 36.616]], "species": ["Be", "Be", "Be", "Be", "Pd", "Pd", "Pd", "Pd", "Pd", "Pd", "Pd", "Be", "Pd", "Si", "Si", "Si", "Si", "Si", "Si", "Si", "Si", "Si", "Si", "Si", "Si", "Si", "Si", "Si", "Si", "Si", "Si", "Si", "Si", "Si", "Si", "Si", "Si", "Si", "Si", "Si", "Si", "Si", "Si", "Si", "Si", "Si", "Si", "Si", "Si", "Si", "Si", "Si", "Si", "Si", "Si", "Si", "Si", "Si", "Si", "Si", "Si", "Si", "Si", "Si", "Si", "Pd", "Be", "Pd", "Pd", "Pd", "Pd", "Pd", "Pd", "Pd", "Be", "Be", "Be", "Be", "Pd", "Be", "Pd", "Be", "Pd", "Be", "Pd", "Be", "Pd", "Be", "Pd", "Be", "Pd", "Be", "Pd", "Be", "Pd", "Be", "Pd", "Be", "Pd", "Be", "Pd", "Be"], "cartesian_positions_angstrom": [[-1.804, 5.018, -15.69], [1.052, 2.109, -15.678], [-3.742, 3.021, -15.69], [2.971, 3.995, -15.641], [-6.16, 3.539, -15.725], [-1.337, 2.56, -15.665], [-4.256, 5.454, -15.668], [0.611, 4.483, -15.632], [-2.755, 4.018, -13.721], [-0.872, 5.966, -13.726], [0.067, 1.078, -13.671], [-3.234, 6.374, -13.698], [2.018, 3.018, -13.582], [-0.435, 3.536, -13.517], [-5.292, 4.467, -13.393], [-3.845, 3.888, -11.617], [3.187, 3.852, -11.524], [0.676, 3.789, -11.427], [-3.784, 1.944, -10.274], [-3.884, 5.792, -10.247], [-0.008, 1.892, -10.185], [-1.911, 5.781, -8.922], [-5.771, 5.7, -8.827], [-1.923, 1.996, -8.824], [1.916, 3.846, -7.518], [-1.923, 3.899, -7.478], [-5.756, 3.806, -7.469], [-3.84, 3.848, -6.112], [3.838, 3.838, -6.135], [0.007, 3.856, -6.128], [-3.846, 5.77, -4.76], [0.0, 1.923, -4.76], [0.0, 5.77, -4.76], [-1.923, 1.923, -3.4], [-1.923, 5.77, -3.4], [1.923, 1.923, -3.4], [-1.923, 3.846, -2.04], [-5.77, 3.846, -2.04], [1.923, 3.846, -2.04], [3.846, 3.846, -0.68], [0.0, 3.846, -0.68], [-3.846, 3.846, -0.68], [0.0, 1.923, 0.68], [0.0, 5.77, 0.68], [-3.846, 5.77, 0.68], [-1.923, 5.77, 2.04], [1.923, 1.923, 2.04], [-1.923, 1.923, 2.04], [-5.77, 3.846, 3.4], [1.923, 3.846, 3.4], [-1.923, 3.846, 3.4], [0.0, 3.846, 4.76], [-3.846, 3.846, 4.76], [0.0, 0.0, 4.76], [-0.009, 5.767, 6.175], [-3.846, 5.729, 6.108], [0.002, 1.965, 6.111], [1.932, 1.952, 7.47], [-1.893, 1.902, 7.518], [-1.974, 5.753, 7.542], [-6.435, 3.897, 8.709], [2.577, 3.842, 8.799], [-1.916, 3.808, 8.884], [-0.463, 3.219, 10.653], [-5.319, 4.151, 10.794], [-0.081, 0.817, 10.848], [-2.518, 1.31, 10.964], [1.868, 2.758, 10.945], [-1.035, 5.565, 11.003], [-3.0, 3.671, 10.996], [-6.363, 3.203, 12.907], [-1.496, 2.232, 12.936], [-4.416, 5.128, 12.939], [0.407, 4.145, 12.995], [2.815, 3.692, 12.91], [-2.013, 4.663, 12.962], [-3.945, 2.666, 12.962], [0.887, 1.728, 12.948], [1.843, 2.713, 14.943], [-5.38, 4.152, 14.886], [-1.057, 5.604, 14.957], [-0.57, 3.191, 14.969], [-0.084, 0.788, 14.946], [-3.453, 6.077, 14.932], [-2.974, 3.674, 14.935], [-2.482, 1.282, 14.939], [0.401, 4.154, 16.954], [0.876, 1.753, 16.938], [-6.337, 3.193, 16.939], [-2.008, 4.633, 16.943], [-1.527, 2.227, 16.95], [2.8, 3.666, 16.949], [-4.419, 5.112, 16.934], [-3.931, 2.71, 16.943], [-1.043, 5.592, 18.954], [-0.564, 3.189, 18.955], [-0.088, 0.786, 18.943], [-3.447, 6.074, 18.916], [-2.96, 3.662, 18.932], [-2.484, 1.267, 19.001], [1.832, 2.708, 18.946], [-5.382, 4.137, 18.944]]}, "structure_relaxed_in_r2scan": {"lattice_angstrom": [[3.846, 3.846, 0.0], [-7.693, 3.846, 0.0], [1.738, 1.586, 36.576]], "species": ["Be", "Be", "Be", "Be", "Pd", "Pd", "Pd", "Pd", "Pd", "Pd", "Pd", "Be", "Pd", "Si", "Si", "Si", "Si", "Si", "Si", "Si", "Si", "Si", "Si", "Si", "Si", "Si", "Si", "Si", "Si", "Si", "Si", "Si", "Si", "Si", "Si", "Si", "Si", "Si", "Si", "Si", "Si", "Si", "Si", "Si", "Si", "Si", "Si", "Si", "Si", "Si", "Si", "Si", "Si", "Si", "Si", "Si", "Si", "Si", "Si", "Si", "Si", "Si", "Si", "Si", "Si", "Pd", "Be", "Pd", "Pd", "Pd", "Pd", "Pd", "Pd", "Pd", "Be", "Be", "Be", "Be", "Pd", "Be", "Pd", "Be", "Pd", "Be", "Pd", "Be", "Pd", "Be", "Pd", "Be", "Pd", "Be", "Pd", "Be", "Pd", "Be", "Pd", "Be", "Pd", "Be", "Pd", "Be"], "cartesian_positions_angstrom": [[-1.81, 5.018, -15.684], [1.053, 2.123, -15.63], [-3.754, 3.02, -15.673], [2.952, 3.994, -15.614], [-6.168, 3.543, -15.708], [-1.339, 2.558, -15.659], [-4.265, 5.459, -15.657], [0.596, 4.489, -15.625], [-2.777, 4.009, -13.728], [-0.906, 5.964, -13.748], [0.074, 1.068, -13.658], [-3.267, 6.367, -13.659], [2.009, 3.025, -13.562], [-0.444, 3.538, -13.502], [-5.291, 4.465, -13.387], [-3.859, 3.897, -11.59], [3.18, 3.86, -11.502], [0.68, 3.782, -11.4], [-3.78, 1.94, -10.27], [-3.878, 5.802, -10.233], [-0.005, 1.887, -10.173], [-1.904, 5.778, -8.916], [-5.769, 5.696, -8.818], [-1.919, 1.992, -8.818], [1.916, 3.845, -7.52], [-1.922, 3.892, -7.476], [-5.747, 3.803, -7.467], [-3.837, 3.849, -6.109], [3.841, 3.837, -6.136], [0.009, 3.854, -6.127], [-3.846, 5.77, -4.76], [0.0, 1.923, -4.76], [0.0, 5.77, -4.76], [-1.923, 1.923, -3.4], [-1.923, 5.77, -3.4], [1.923, 1.923, -3.4], [-1.923, 3.846, -2.04], [-5.77, 3.846, -2.04], [1.923, 3.846, -2.04], [3.846, 3.846, -0.68], [0.0, 3.846, -0.68], [-3.846, 3.846, -0.68], [0.0, 1.923, 0.68], [0.0, 5.77, 0.68], [-3.846, 5.77, 0.68], [-1.923, 5.77, 2.04], [1.923, 1.923, 2.04], [-1.923, 1.923, 2.04], [-5.77, 3.846, 3.4], [1.923, 3.846, 3.4], [-1.923, 3.846, 3.4], [0.0, 3.846, 4.76], [-3.846, 3.846, 4.76], [0.0, 0.0, 4.76], [-0.008, 5.764, 6.172], [-3.844, 5.73, 6.103], [0.005, 1.966, 6.105], [1.935, 1.957, 7.459], [-1.893, 1.888, 7.511], [-1.972, 5.756, 7.542], [-6.434, 3.906, 8.685], [2.597, 3.834, 8.786], [-1.898, 3.797, 8.866], [-0.464, 3.222, 10.662], [-5.309, 4.147, 10.787], [-0.071, 0.814, 10.842], [-2.487, 1.317, 10.942], [1.864, 2.77, 10.942], [-0.999, 5.566, 11.034], [-2.974, 3.676, 11.009], [-6.349, 3.196, 12.91], [-1.488, 2.226, 12.941], [-4.414, 5.127, 12.944], [0.416, 4.141, 12.994], [2.834, 3.691, 12.898], [-2.0, 4.664, 12.957], [-3.942, 2.667, 12.969], [0.887, 1.715, 12.914], [1.842, 2.71, 14.932], [-5.378, 4.145, 14.872], [-1.053, 5.602, 14.965], [-0.566, 3.194, 14.961], [-0.078, 0.788, 14.933], [-3.444, 6.077, 14.918], [-2.969, 3.671, 14.933], [-2.48, 1.275, 14.92], [0.408, 4.149, 16.95], [0.879, 1.753, 16.936], [-6.343, 3.201, 16.932], [-2.007, 4.635, 16.932], [-1.518, 2.222, 16.932], [2.799, 3.67, 16.928], [-4.423, 5.12, 16.914], [-3.931, 2.711, 16.932], [-1.045, 5.599, 18.93], [-0.571, 3.193, 18.946], [-0.091, 0.788, 18.93], [-3.449, 6.075, 18.903], [-2.962, 3.668, 18.898], [-2.484, 1.278, 18.992], [1.835, 2.713, 18.932], [-5.381, 4.149, 18.942]]}}, {"contact_face": "(100)", "contact_strains_percent": [-3.3, -3.3], "area_angstrom2": 74.0, "formula": "Be40Pd54Si85", "electron_barrier_eV": 0.58, "hole_barrier_eV": 0.54, "interface_energy_J_per_m2": 0.51, "depth_of_the_deepest_atom_whose_bonding_differs_from_the_bulks_angstrom": 4.0, "k_mesh": [4, 4, 1], "largest_force_eV_per_angstrom": 0.074, "relaxation_settled": true, "thickest_mixed_layer_angstrom": 0.5, "contact_atoms": 94, "contact_atoms_over_3.6_angstrom_from_the_semiconductors": 60, "structure_from_the_learned_potential": {"lattice_angstrom": [[3.846, 7.693, 0.0], [-7.693, 3.846, 0.0], [2.626, -0.38, 37.301]], "species": ["Pd", "Pd", "Pd", "Pd", "Pd", "Pd", "Pd", "Pd", "Pd", "Pd", "Be", "Be", "Be", "Be", "Be", "Be", "Be", "Be", "Be", "Be", "Pd", "Pd", "Pd", "Pd", "Pd", "Pd", "Pd", "Pd", "Pd", "Pd", "Si", "Si", "Si", "Si", "Si", "Pd", "Pd", "Si", "Si", "Si", "Si", "Si", "Si", "Si", "Si", "Si", "Si", "Si", "Si", "Si", "Si", "Si", "Si", "Si", "Si", "Si", "Si", "Si", "Si", "Si", "Si", "Si", "Si", "Si", "Si", "Si", "Si", "Si", "Si", "Si", "Si", "Si", "Si", "Si", "Si", "Si", "Si", "Si", "Si", "Si", "Si", "Si", "Si", "Si", "Si", "Si", "Si", "Si", "Si", "Si", "Si", "Si", "Si", "Si", "Si", "Si", "Si", "Si", "Si", "Si", "Si", "Si", "Si", "Si", "Si", "Si", "Si", "Si", "Si", "Si", "Si", "Si", "Pd", "Pd", "Si", "Si", "Si", "Si", "Si", "Pd", "Pd", "Pd", "Pd", "Pd", "Pd", "Pd", "Pd", "Pd", "Pd", "Be", "Be", "Be", "Be", "Be", "Be", "Be", "Be", "Be", "Be", "Pd", "Pd", "Pd", "Pd", "Pd", "Pd", "Pd", "Pd", "Pd", "Pd", "Be", "Be", "Be", "Be", "Be", "Be", "Be", "Be", "Be", "Be", "Pd", "Pd", "Pd", "Pd", "Pd", "Pd", "Pd", "Pd", "Pd", "Pd", "Be", "Be", "Be", "Be", "Be", "Be", "Be", "Be", "Be", "Be"], "cartesian_positions_angstrom": [[-0.735, 2.266, -15.118], [-0.338, 4.974, -15.09], [-3.45, 2.659, -15.082], [-3.059, 5.368, -15.076], [-5.74, 5.737, -15.038], [-5.34, 8.441, -15.009], [2.728, 7.276, -15.004], [-2.289, 10.738, -15.024], [-2.668, 8.054, -14.989], [0.031, 7.656, -14.978], [-1.91, 3.832, -13.705], [0.904, 3.407, -13.556], [1.556, 8.759, -13.536], [-1.533, 6.539, -13.526], [-1.169, 9.176, -13.489], [-4.658, 4.234, -13.509], [-7.246, 4.522, -13.478], [-4.244, 6.902, -13.473], [1.284, 6.186, -13.458], [-3.839, 9.618, -13.43], [-0.731, 2.332, -12.365], [-0.331, 4.981, -12.303], [-3.429, 2.637, -12.253], [-3.056, 5.3, -12.222], [-2.27, 10.692, -12.05], [-5.361, 8.484, -12.01], [-2.724, 7.993, -11.967], [0.024, 7.647, -11.953], [-5.767, 5.748, -11.933], [2.804, 7.386, -11.819], [-3.9, 6.453, -10.298], [-3.875, 9.557, -10.308], [-0.123, 1.676, -10.234], [-0.045, 5.962, -10.187], [-0.019, 9.264, -10.172], [-1.621, 3.827, -10.065], [-4.489, 4.003, -9.902], [-5.864, 5.841, -8.957], [-1.981, 9.606, -8.896], [-2.021, 5.947, -8.885], [1.91, 5.771, -8.881], [-1.988, 1.763, -8.792], [-5.717, 3.879, -7.558], [-1.93, 3.866, -7.549], [1.89, 3.856, -7.51], [-1.929, 7.759, -7.413], [1.953, 7.604, -7.404], [0.009, 7.69, -6.094], [-3.835, 3.85, -6.146], [-3.882, 7.694, -6.12], [-7.638, 3.846, -6.127], [-0.021, 3.852, -6.141], [0.0, 9.616, -4.76], [-3.846, 5.77, -4.76], [-3.846, 9.616, -4.76], [0.0, 1.923, -4.76], [0.0, 5.77, -4.76], [1.923, 5.77, -3.4], [-1.923, 1.923, -3.4], [-1.923, 5.77, -3.4], [-1.923, 9.616, -3.4], [-5.77, 5.77, -3.4], [1.923, 7.693, -2.04], [-1.923, 3.846, -2.04], [-1.923, 7.693, -2.04], [-5.77, 3.846, -2.04], [-5.77, 7.693, -2.04], [-3.846, 7.693, -0.68], [-7.693, 3.846, -0.68], [0.0, 3.846, -0.68], [0.0, 7.693, -0.68], [-3.846, 3.846, -0.68], [-3.846, 9.616, 0.68], [0.0, 1.923, 0.68], [0.0, 5.77, 0.68], [0.0, 9.616, 0.68], [-3.846, 5.77, 0.68], [-1.923, 5.77, 2.04], [-1.923, 9.616, 2.04], [-5.77, 5.77, 2.04], [1.923, 5.77, 2.04], [-1.923, 1.923, 2.04], [-1.923, 7.693, 3.4], [-5.77, 3.846, 3.4], [-5.77, 7.693, 3.4], [1.923, 7.693, 3.4], [-1.923, 3.846, 3.4], [0.0, 3.846, 4.76], [0.0, 7.693, 4.76], [-3.846, 3.846, 4.76], [-3.846, 7.693, 4.76], [-3.846, 11.539, 4.76], [-0.006, 5.77, 6.128], [0.002, 9.615, 6.133], [-3.828, 5.764, 6.121], [-3.85, 9.611, 6.122], [-0.017, 1.929, 6.114], [-5.775, 5.757, 7.439], [1.919, 5.801, 7.484], [-1.928, 9.559, 7.488], [-1.922, 1.942, 7.508], [-1.918, 5.756, 7.515], [-5.866, 3.818, 8.76], [-5.715, 7.69, 8.771], [1.926, 7.722, 8.877], [-1.91, 3.85, 8.915], [-1.901, 7.642, 8.921], [-4.014, 3.909, 10.147], [-0.003, 0.008, 10.241], [0.169, 3.934, 10.249], [-3.868, 7.744, 10.255], [0.06, 7.789, 10.319], [-1.777, 6.416, 11.264], [-1.95, 3.549, 11.428], [-4.208, 5.783, 11.53], [0.187, 1.959, 11.553], [-4.101, 2.049, 11.595], [0.675, 5.821, 11.654], [-3.922, 9.641, 11.666], [-2.236, 10.664, 13.17], [-0.026, 7.7, 13.286], [-5.82, 5.75, 13.317], [2.217, 4.655, 13.334], [2.71, 7.297, 13.369], [-2.779, 8.045, 13.4], [-0.473, 4.987, 13.584], [-3.136, 5.357, 13.61], [-0.79, 2.264, 13.671], [-3.44, 2.662, 13.724], [-3.852, 9.619, 14.782], [-7.281, 4.494, 14.82], [-1.258, 9.183, 14.825], [1.128, 6.179, 14.829], [-4.301, 6.947, 14.843], [-1.544, 6.591, 14.859], [-4.716, 4.221, 14.89], [0.765, 3.464, 14.892], [1.481, 8.721, 14.911], [-1.943, 3.841, 15.062], [-5.813, 5.747, 16.352], [2.277, 4.6, 16.364], [-2.733, 8.067, 16.365], [-2.348, 10.742, 16.364], [2.664, 7.271, 16.371], [-0.04, 7.672, 16.383], [-0.409, 4.992, 16.437], [-3.119, 5.383, 16.429], [-0.803, 2.269, 16.462], [-3.512, 2.666, 16.475], [0.751, 3.449, 17.853], [0.363, 0.723, 17.856], [-3.883, 9.596, 17.853], [-4.29, 6.926, 17.846], [-1.954, 3.828, 17.856], [1.507, 8.792, 17.861], [1.137, 6.152, 17.86], [-4.672, 4.217, 17.85], [-1.212, 9.19, 17.861], [-1.581, 6.541, 17.856], [-0.806, 2.28, 19.332], [2.657, 7.282, 19.35], [2.273, 4.598, 19.333], [-5.807, 5.747, 19.314], [-3.501, 2.664, 19.33], [-0.039, 7.669, 19.346], [-0.421, 4.982, 19.33], [-2.344, 10.746, 19.331], [-2.732, 8.059, 19.328], [-3.116, 5.366, 19.31], [0.729, 3.445, 20.799], [0.342, 0.728, 20.806], [-3.86, 9.61, 20.811], [-4.246, 6.905, 20.796], [-1.977, 3.821, 20.788], [1.485, 8.802, 20.812], [1.112, 6.151, 20.816], [-4.635, 4.191, 20.786], [-1.19, 9.207, 20.807], [-1.593, 6.535, 20.8]]}, "structure_relaxed_in_r2scan": {"lattice_angstrom": [[3.846, 7.693, 0.0], [-7.693, 3.846, 0.0], [2.632, -0.362, 37.281]], "species": ["Pd", "Pd", "Pd", "Pd", "Pd", "Pd", "Pd", "Pd", "Pd", "Pd", "Be", "Be", "Be", "Be", "Be", "Be", "Be", "Be", "Be", "Be", "Pd", "Pd", "Pd", "Pd", "Pd", "Pd", "Pd", "Pd", "Pd", "Pd", "Si", "Si", "Si", "Si", "Si", "Pd", "Pd", "Si", "Si", "Si", "Si", "Si", "Si", "Si", "Si", "Si", "Si", "Si", "Si", "Si", "Si", "Si", "Si", "Si", "Si", "Si", "Si", "Si", "Si", "Si", "Si", "Si", "Si", "Si", "Si", "Si", "Si", "Si", "Si", "Si", "Si", "Si", "Si", "Si", "Si", "Si", "Si", "Si", "Si", "Si", "Si", "Si", "Si", "Si", "Si", "Si", "Si", "Si", "Si", "Si", "Si", "Si", "Si", "Si", "Si", "Si", "Si", "Si", "Si", "Si", "Si", "Si", "Si", "Si", "Si", "Si", "Si", "Si", "Si", "Si", "Si", "Si", "Pd", "Pd", "Si", "Si", "Si", "Si", "Si", "Pd", "Pd", "Pd", "Pd", "Pd", "Pd", "Pd", "Pd", "Pd", "Pd", "Be", "Be", "Be", "Be", "Be", "Be", "Be", "Be", "Be", "Be", "Pd", "Pd", "Pd", "Pd", "Pd", "Pd", "Pd", "Pd", "Pd", "Pd", "Be", "Be", "Be", "Be", "Be", "Be", "Be", "Be", "Be", "Be", "Pd", "Pd", "Pd", "Pd", "Pd", "Pd", "Pd", "Pd", "Pd", "Pd", "Be", "Be", "Be", "Be", "Be", "Be", "Be", "Be", "Be", "Be"], "cartesian_positions_angstrom": [[-0.737, 2.263, -15.116], [-0.342, 4.968, -15.078], [-3.443, 2.657, -15.092], [-3.065, 5.358, -15.069], [-5.744, 5.737, -15.035], [-5.346, 8.434, -14.961], [2.729, 7.27, -14.963], [-2.283, 10.736, -15.004], [-2.677, 8.044, -14.933], [0.026, 7.649, -14.969], [-1.899, 3.827, -13.684], [0.926, 3.396, -13.511], [1.551, 8.765, -13.525], [-1.542, 6.532, -13.498], [-1.166, 9.149, -13.47], [-4.669, 4.248, -13.491], [-7.241, 4.534, -13.465], [-4.258, 6.902, -13.418], [1.278, 6.179, -13.432], [-3.843, 9.599, -13.385], [-0.719, 2.333, -12.346], [-0.333, 4.976, -12.29], [-3.431, 2.641, -12.257], [-3.064, 5.293, -12.215], [-2.257, 10.687, -12.059], [-5.376, 8.487, -11.952], [-2.744, 7.99, -11.894], [0.025, 7.647, -12.006], [-5.764, 5.74, -11.886], [2.808, 7.38, -11.832], [-3.878, 6.39, -10.271], [-3.862, 9.607, -10.313], [-0.152, 1.641, -10.212], [-0.049, 6.014, -10.176], [-0.022, 9.203, -10.173], [-1.658, 3.828, -10.074], [-4.522, 3.95, -9.86], [-5.872, 5.831, -8.974], [-1.985, 9.62, -8.898], [-2.005, 5.925, -8.849], [1.912, 5.78, -8.896], [-2.01, 1.776, -8.774], [-5.72, 3.888, -7.542], [-1.942, 3.866, -7.535], [1.896, 3.858, -7.53], [-1.92, 7.766, -7.425], [1.963, 7.607, -7.404], [0.015, 7.692, -6.095], [-3.841, 3.848, -6.134], [-3.88, 7.694, -6.13], [-7.633, 3.846, -6.121], [-0.017, 3.85, -6.15], [0.0, 9.616, -4.76], [-3.846, 5.77, -4.76], [-3.846, 9.616, -4.76], [0.0, 1.923, -4.76], [0.0, 5.77, -4.76], [1.923, 5.77, -3.4], [-1.923, 1.923, -3.4], [-1.923, 5.77, -3.4], [-1.923, 9.616, -3.4], [-5.77, 5.77, -3.4], [1.923, 7.693, -2.04], [-1.923, 3.846, -2.04], [-1.923, 7.693, -2.04], [-5.77, 3.846, -2.04], [-5.77, 7.693, -2.04], [-3.846, 7.693, -0.68], [-7.693, 3.846, -0.68], [0.0, 3.846, -0.68], [0.0, 7.693, -0.68], [-3.846, 3.846, -0.68], [-3.846, 9.616, 0.68], [0.0, 1.923, 0.68], [0.0, 5.77, 0.68], [0.0, 9.616, 0.68], [-3.846, 5.77, 0.68], [-1.923, 5.77, 2.04], [-1.923, 9.616, 2.04], [-5.77, 5.77, 2.04], [1.923, 5.77, 2.04], [-1.923, 1.923, 2.04], [-1.923, 7.693, 3.4], [-5.77, 3.846, 3.4], [-5.77, 7.693, 3.4], [1.923, 7.693, 3.4], [-1.923, 3.846, 3.4], [0.0, 3.846, 4.76], [0.0, 7.693, 4.76], [-3.846, 3.846, 4.76], [-3.846, 7.693, 4.76], [-3.846, 11.539, 4.76], [-0.004, 5.77, 6.129], [0.005, 9.613, 6.138], [-3.832, 5.761, 6.118], [-3.845, 9.611, 6.127], [-0.022, 1.929, 6.119], [-5.775, 5.754, 7.44], [1.922, 5.803, 7.494], [-1.925, 9.555, 7.496], [-1.924, 1.937, 7.527], [-1.92, 5.757, 7.508], [-5.866, 3.816, 8.765], [-5.706, 7.684, 8.776], [1.924, 7.716, 8.903], [-1.908, 3.858, 8.91], [-1.887, 7.635, 8.914], [-4.004, 3.93, 10.137], [0.001, 0.011, 10.266], [0.159, 3.918, 10.216], [-3.858, 7.75, 10.258], [0.054, 7.801, 10.352], [-1.816, 6.443, 11.23], [-1.94, 3.583, 11.444], [-4.258, 5.792, 11.533], [0.218, 1.97, 11.557], [-4.174, 2.082, 11.578], [0.615, 5.791, 11.631], [-3.848, 9.627, 11.668], [-2.236, 10.67, 13.199], [-0.028, 7.689, 13.252], [-5.817, 5.758, 13.378], [2.212, 4.682, 13.247], [2.724, 7.314, 13.298], [-2.784, 8.041, 13.406], [-0.485, 4.994, 13.581], [-3.132, 5.363, 13.607], [-0.787, 2.267, 13.683], [-3.433, 2.649, 13.698], [-3.882, 9.62, 14.744], [-7.284, 4.488, 14.808], [-1.241, 9.175, 14.8], [1.147, 6.184, 14.777], [-4.313, 6.96, 14.832], [-1.541, 6.605, 14.838], [-4.695, 4.221, 14.881], [0.773, 3.488, 14.873], [1.489, 8.696, 14.867], [-1.951, 3.828, 15.044], [-5.813, 5.755, 16.356], [2.277, 4.61, 16.341], [-2.726, 8.071, 16.344], [-2.346, 10.746, 16.323], [2.661, 7.278, 16.342], [-0.034, 7.669, 16.351], [-0.41, 4.991, 16.433], [-3.116, 5.38, 16.421], [-0.8, 2.278, 16.471], [-3.508, 2.66, 16.468], [0.751, 3.471, 17.846], [0.362, 0.698, 17.837], [-3.877, 9.607, 17.814], [-4.286, 6.942, 17.822], [-1.956, 3.83, 17.848], [1.512, 8.779, 17.844], [1.143, 6.163, 17.838], [-4.671, 4.212, 17.825], [-1.212, 9.192, 17.838], [-1.584, 6.55, 17.831], [-0.804, 2.283, 19.327], [2.658, 7.284, 19.363], [2.277, 4.606, 19.328], [-5.805, 5.75, 19.292], [-3.501, 2.668, 19.328], [-0.037, 7.68, 19.345], [-0.421, 4.996, 19.322], [-2.344, 10.748, 19.32], [-2.726, 8.064, 19.317], [-3.116, 5.372, 19.291], [0.739, 3.465, 20.783], [0.355, 0.724, 20.814], [-3.84, 9.614, 20.823], [-4.239, 6.922, 20.796], [-1.976, 3.835, 20.783], [1.475, 8.796, 20.829], [1.104, 6.16, 20.826], [-4.642, 4.183, 20.789], [-1.19, 9.21, 20.845], [-1.592, 6.56, 20.818]]}}, {"contact_face": "(100)", "contact_strains_percent": [1.9, 1.9], "area_angstrom2": 74.0, "formula": "Be36Pd49Si80", "electron_barrier_eV": 0.64, "hole_barrier_eV": 0.48, "interface_energy_J_per_m2": 0.78, "depth_of_the_deepest_atom_whose_bonding_differs_from_the_bulks_angstrom": 4.1, "k_mesh": [4, 4, 1], "largest_force_eV_per_angstrom": 0.063, "relaxation_settled": true, "thickest_mixed_layer_angstrom": 0.9, "contact_atoms": 85, "contact_atoms_over_3.6_angstrom_from_the_semiconductors": 55, "structure_from_the_learned_potential": {"lattice_angstrom": [[3.846, 7.693, 0.0], [-7.693, 3.846, 0.0], [0.207, 3.28, 35.369]], "species": ["Pd", "Pd", "Pd", "Pd", "Pd", "Pd", "Pd", "Pd", "Pd", "Be", "Be", "Be", "Be", "Be", "Be", "Be", "Be", "Be", "Pd", "Pd", "Pd", "Pd", "Pd", "Pd", "Pd", "Pd", "Pd", "Si", "Si", "Si", "Si", "Si", "Pd", "Pd", "Si", "Si", "Si", "Si", "Si", "Si", "Si", "Si", "Si", "Si", "Si", "Si", "Si", "Si", "Si", "Si", "Si", "Si", "Si", "Si", "Si", "Si", "Si", "Si", "Si", "Si", "Si", "Si", "Si", "Si", "Si", "Si", "Si", "Si", "Si", "Si", "Si", "Si", "Si", "Si", "Si", "Si", "Si", "Si", "Si", "Si", "Si", "Si", "Si", "Si", "Si", "Si", "Si", "Si", "Si", "Si", "Si", "Si", "Si", "Si", "Si", "Si", "Si", "Si", "Si", "Si", "Si", "Si", "Si", "Si", "Pd", "Si", "Pd", "Si", "Si", "Si", "Si", "Pd", "Pd", "Pd", "Pd", "Pd", "Pd", "Pd", "Pd", "Pd", "Be", "Be", "Be", "Be", "Be", "Be", "Be", "Be", "Be", "Pd", "Pd", "Pd", "Pd", "Pd", "Pd", "Pd", "Pd", "Pd", "Be", "Be", "Be", "Be", "Be", "Be", "Be", "Be", "Be", "Pd", "Pd", "Pd", "Pd", "Pd", "Pd", "Pd", "Pd", "Pd", "Be", "Be", "Be", "Be", "Be", "Be", "Be", "Be", "Be"], "cartesian_positions_angstrom": [[-0.577, 5.675, -14.994], [0.733, 1.848, -15.01], [-1.848, 9.536, -14.915], [2.005, 4.415, -14.92], [-3.113, 6.975, -14.892], [-4.422, 4.396, -14.869], [0.713, 8.235, -14.884], [-1.852, 3.115, -14.888], [3.28, 6.992, -14.882], [0.08, 3.749, -13.541], [-4.984, 6.388, -13.503], [-2.55, 4.994, -13.484], [-1.22, 7.612, -13.489], [-6.328, 3.752, -13.481], [1.398, 6.32, -13.482], [-3.82, 8.945, -13.474], [-1.255, 1.212, -13.472], [-3.712, 2.444, -13.442], [-0.611, 5.626, -12.313], [0.784, 1.874, -12.328], [-1.863, 9.553, -12.137], [1.987, 4.48, -12.131], [-3.186, 7.02, -12.087], [0.602, 8.164, -12.062], [-4.332, 4.376, -12.038], [-1.816, 3.03, -12.062], [3.344, 7.066, -12.031], [-3.709, 8.971, -10.548], [-3.874, 2.361, -10.543], [0.023, 1.19, -10.245], [-3.813, 5.778, -10.166], [-0.026, 6.227, -10.173], [0.228, 3.673, -10.042], [1.868, 7.673, -9.644], [-1.875, 2.427, -9.302], [2.011, 5.276, -9.258], [-1.894, 9.599, -9.049], [-5.799, 5.736, -8.891], [-1.902, 5.852, -8.795], [-5.804, 3.782, -7.572], [1.913, 3.789, -7.465], [-1.897, 7.788, -7.507], [-1.916, 3.896, -7.476], [1.927, 7.689, -7.404], [-0.007, 7.7, -6.118], [-3.883, 3.831, -6.156], [-3.823, 7.706, -6.131], [-7.674, 3.84, -6.136], [-0.005, 3.847, -6.117], [0.0, 9.616, -4.76], [-3.846, 5.77, -4.76], [-3.846, 9.616, -4.76], [0.0, 1.923, -4.76], [0.0, 5.77, -4.76], [1.923, 5.77, -3.4], [-1.923, 1.923, -3.4], [-1.923, 5.77, -3.4], [-1.923, 9.616, -3.4], [-5.77, 5.77, -3.4], [1.923, 7.693, -2.04], [-1.923, 3.846, -2.04], [-1.923, 7.693, -2.04], [-5.77, 3.846, -2.04], [-5.77, 7.693, -2.04], [-3.846, 7.693, -0.68], [-7.693, 3.846, -0.68], [0.0, 3.846, -0.68], [0.0, 7.693, -0.68], [-3.846, 3.846, -0.68], [-3.846, 9.616, 0.68], [0.0, 1.923, 0.68], [0.0, 5.77, 0.68], [0.0, 9.616, 0.68], [-3.846, 5.77, 0.68], [-1.923, 5.77, 2.04], [-1.923, 9.616, 2.04], [-5.77, 5.77, 2.04], [1.923, 5.77, 2.04], [-1.923, 1.923, 2.04], [-1.923, 7.693, 3.4], [-5.77, 3.846, 3.4], [-5.77, 7.693, 3.4], [1.923, 7.693, 3.4], [-1.923, 3.846, 3.4], [0.0, 3.846, 4.76], [0.0, 7.693, 4.76], [-3.846, 3.846, 4.76], [-3.846, 7.693, 4.76], [-3.846, 11.539, 4.76], [0.046, 5.769, 6.092], [-0.031, 9.612, 6.174], [-3.852, 5.774, 6.096], [-3.786, 9.613, 6.148], [-0.073, 1.919, 6.126], [-1.884, 5.843, 7.382], [-5.816, 5.744, 7.395], [1.979, 5.706, 7.473], [-1.97, 1.924, 7.566], [-1.915, 9.62, 7.619], [-1.989, 4.03, 8.833], [1.841, 3.762, 8.801], [-5.81, 3.948, 8.889], [-1.882, 7.616, 8.918], [1.812, 7.488, 8.979], [-4.666, 9.525, 10.076], [-3.872, 7.052, 10.035], [-1.807, 1.888, 10.023], [-3.908, 4.616, 10.108], [-0.066, 3.886, 10.184], [-0.028, 7.256, 10.428], [0.134, 0.328, 10.474], [0.791, 5.198, 11.986], [-1.718, 6.442, 12.09], [-5.417, 5.102, 12.075], [-0.335, 8.973, 12.106], [2.182, 7.667, 12.132], [-2.908, 3.803, 12.144], [-2.916, 10.261, 12.176], [-0.245, 2.523, 12.163], [-4.221, 7.712, 12.257], [-0.986, 4.501, 13.43], [-2.261, 1.879, 13.442], [0.193, 7.08, 13.451], [-4.838, 3.256, 13.46], [2.845, 5.803, 13.457], [-2.241, 8.305, 13.476], [1.57, 3.224, 13.471], [-3.574, 5.73, 13.495], [-7.373, 4.426, 13.484], [0.925, 5.138, 14.839], [-1.65, 6.403, 14.908], [-5.484, 5.129, 14.906], [2.198, 7.686, 14.9], [-2.895, 3.829, 14.918], [-0.359, 8.994, 14.897], [-0.348, 2.551, 14.912], [-2.906, 10.242, 14.938], [-4.214, 7.7, 14.965], [2.854, 5.769, 16.284], [-2.276, 8.32, 16.297], [0.277, 7.054, 16.267], [1.558, 3.213, 16.277], [-3.565, 5.757, 16.294], [-0.985, 4.477, 16.275], [0.275, 0.63, 16.285], [-4.834, 3.218, 16.285], [-2.27, 1.915, 16.286], [-4.205, 7.685, 17.717], [-1.642, 6.404, 17.689], [0.926, 5.125, 17.621], [-5.489, 5.126, 17.678], [-2.918, 3.842, 17.696], [-0.357, 2.56, 17.692], [-2.918, 10.252, 17.699], [-0.356, 8.974, 17.646], [2.208, 7.686, 17.676], [2.865, 5.762, 19.069], [-2.292, 8.325, 19.075], [0.281, 7.045, 19.049], [1.563, 3.191, 19.063], [-3.566, 5.758, 19.086], [-0.999, 4.486, 19.067], [0.289, 0.641, 19.08], [-4.838, 3.21, 19.061], [-2.278, 1.918, 19.067]]}, "structure_relaxed_in_r2scan": {"lattice_angstrom": [[3.846, 7.693, 0.0], [-7.693, 3.846, 0.0], [0.192, 3.314, 35.374]], "species": ["Pd", "Pd", "Pd", "Pd", "Pd", "Pd", "Pd", "Pd", "Pd", "Be", "Be", "Be", "Be", "Be", "Be", "Be", "Be", "Be", "Pd", "Pd", "Pd", "Pd", "Pd", "Pd", "Pd", "Pd", "Pd", "Si", "Si", "Si", "Si", "Si", "Pd", "Pd", "Si", "Si", "Si", "Si", "Si", "Si", "Si", "Si", "Si", "Si", "Si", "Si", "Si", "Si", "Si", "Si", "Si", "Si", "Si", "Si", "Si", "Si", "Si", "Si", "Si", "Si", "Si", "Si", "Si", "Si", "Si", "Si", "Si", "Si", "Si", "Si", "Si", "Si", "Si", "Si", "Si", "Si", "Si", "Si", "Si", "Si", "Si", "Si", "Si", "Si", "Si", "Si", "Si", "Si", "Si", "Si", "Si", "Si", "Si", "Si", "Si", "Si", "Si", "Si", "Si", "Si", "Si", "Si", "Si", "Si", "Pd", "Si", "Pd", "Si", "Si", "Si", "Si", "Pd", "Pd", "Pd", "Pd", "Pd", "Pd", "Pd", "Pd", "Pd", "Be", "Be", "Be", "Be", "Be", "Be", "Be", "Be", "Be", "Pd", "Pd", "Pd", "Pd", "Pd", "Pd", "Pd", "Pd", "Pd", "Be", "Be", "Be", "Be", "Be", "Be", "Be", "Be", "Be", "Pd", "Pd", "Pd", "Pd", "Pd", "Pd", "Pd", "Pd", "Pd", "Be", "Be", "Be", "Be", "Be", "Be", "Be", "Be", "Be"], "cartesian_positions_angstrom": [[-0.561, 5.652, -14.996], [0.744, 1.822, -15.024], [-1.829, 9.509, -14.908], [2.016, 4.381, -14.889], [-3.097, 6.95, -14.888], [-4.412, 4.372, -14.858], [0.729, 8.212, -14.891], [-1.84, 3.095, -14.883], [3.298, 6.955, -14.888], [0.083, 3.717, -13.495], [-4.952, 6.357, -13.451], [-2.542, 4.949, -13.433], [-1.206, 7.583, -13.464], [-6.302, 3.724, -13.457], [1.435, 6.307, -13.433], [-3.825, 8.916, -13.398], [-1.266, 1.182, -13.423], [-3.67, 2.406, -13.388], [-0.586, 5.603, -12.321], [0.79, 1.829, -12.348], [-1.837, 9.522, -12.136], [1.98, 4.46, -12.082], [-3.16, 6.983, -12.083], [0.613, 8.138, -12.064], [-4.309, 4.322, -12.008], [-1.786, 2.994, -12.038], [3.373, 7.033, -12.036], [-3.7, 8.897, -10.563], [-3.822, 2.348, -10.491], [-0.034, 1.187, -10.263], [-3.81, 5.753, -10.145], [-0.031, 6.07, -10.132], [0.24, 3.578, -10.001], [1.877, 7.499, -9.688], [-1.927, 2.241, -9.073], [2.028, 5.158, -9.268], [-1.898, 9.58, -9.059], [-5.81, 5.737, -8.896], [-1.922, 5.828, -8.756], [-5.812, 3.775, -7.589], [1.93, 3.752, -7.428], [-1.918, 7.781, -7.501], [-1.906, 3.912, -7.426], [1.89, 7.956, -7.434], [-0.021, 7.701, -6.124], [-3.894, 3.83, -6.153], [-3.818, 7.704, -6.112], [-7.694, 3.855, -6.158], [0.009, 3.847, -6.092], [0.0, 9.616, -4.76], [-3.846, 5.77, -4.76], [-3.846, 9.616, -4.76], [0.0, 1.923, -4.76], [0.0, 5.77, -4.76], [1.923, 5.77, -3.4], [-1.923, 1.923, -3.4], [-1.923, 5.77, -3.4], [-1.923, 9.616, -3.4], [-5.77, 5.77, -3.4], [1.923, 7.693, -2.04], [-1.923, 3.846, -2.04], [-1.923, 7.693, -2.04], [-5.77, 3.846, -2.04], [-5.77, 7.693, -2.04], [-3.846, 7.693, -0.68], [-7.693, 3.846, -0.68], [0.0, 3.846, -0.68], [0.0, 7.693, -0.68], [-3.846, 3.846, -0.68], [-3.846, 9.616, 0.68], [0.0, 1.923, 0.68], [0.0, 5.77, 0.68], [0.0, 9.616, 0.68], [-3.846, 5.77, 0.68], [-1.923, 5.77, 2.04], [-1.923, 9.616, 2.04], [-5.77, 5.77, 2.04], [1.923, 5.77, 2.04], [-1.923, 1.923, 2.04], [-1.923, 7.693, 3.4], [-5.77, 3.846, 3.4], [-5.77, 7.693, 3.4], [1.923, 7.693, 3.4], [-1.923, 3.846, 3.4], [0.0, 3.846, 4.76], [0.0, 7.693, 4.76], [-3.846, 3.846, 4.76], [-3.846, 7.693, 4.76], [-3.846, 11.539, 4.76], [0.059, 5.77, 6.095], [-0.027, 9.613, 6.174], [-3.848, 5.774, 6.086], [-3.782, 9.612, 6.145], [-0.066, 1.919, 6.122], [-1.879, 5.854, 7.364], [-5.808, 5.746, 7.381], [1.994, 5.702, 7.483], [-1.963, 1.926, 7.549], [-1.911, 9.621, 7.613], [-1.983, 4.033, 8.8], [1.845, 3.753, 8.802], [-5.801, 3.951, 8.87], [-1.889, 7.619, 8.907], [1.757, 7.492, 8.984], [-4.655, 9.576, 10.04], [-3.874, 7.053, 10.036], [-1.791, 1.892, 9.991], [-3.892, 4.616, 10.075], [-0.065, 3.89, 10.15], [-0.062, 7.222, 10.427], [0.188, 0.372, 10.508], [0.782, 5.215, 11.95], [-1.752, 6.441, 12.065], [-5.437, 5.105, 12.053], [-0.34, 8.967, 12.072], [2.168, 7.667, 12.086], [-2.928, 3.796, 12.133], [-2.938, 10.242, 12.16], [-0.259, 2.532, 12.149], [-4.24, 7.732, 12.256], [-0.988, 4.524, 13.367], [-2.279, 1.867, 13.398], [0.157, 7.094, 13.391], [-4.859, 3.26, 13.397], [2.824, 5.829, 13.421], [-2.23, 8.297, 13.436], [1.554, 3.218, 13.428], [-3.586, 5.73, 13.45], [-7.368, 4.413, 13.416], [0.925, 5.14, 14.808], [-1.654, 6.399, 14.883], [-5.498, 5.137, 14.884], [2.197, 7.7, 14.872], [-2.909, 3.832, 14.901], [-0.366, 8.999, 14.879], [-0.367, 2.558, 14.894], [-2.92, 10.237, 14.928], [-4.223, 7.697, 14.955], [2.841, 5.779, 16.26], [-2.272, 8.306, 16.272], [0.267, 7.061, 16.221], [1.548, 3.218, 16.249], [-3.571, 5.754, 16.27], [-0.986, 4.489, 16.244], [0.272, 0.633, 16.257], [-4.849, 3.23, 16.252], [-2.284, 1.913, 16.272], [-4.208, 7.696, 17.716], [-1.643, 6.408, 17.688], [0.918, 5.13, 17.602], [-5.49, 5.13, 17.681], [-2.923, 3.842, 17.69], [-0.356, 2.566, 17.681], [-2.925, 10.254, 17.699], [-0.361, 8.98, 17.645], [2.201, 7.688, 17.677], [2.857, 5.769, 19.098], [-2.299, 8.322, 19.109], [0.277, 7.051, 19.072], [1.564, 3.195, 19.078], [-3.56, 5.772, 19.119], [-1.01, 4.493, 19.095], [0.283, 0.641, 19.117], [-4.843, 3.223, 19.079], [-2.271, 1.912, 19.097]]}}], "notes_on_the_results": {"notes": ["the search could add or remove atoms at the chemical potentials given, as if from a reservoir, and the interface energy includes what that gained; had the two crystals been their only source, with pure elements left over, the same cells would give 1.38 J/m², or less if those elements reacted in turn"]}, "run_times": ["structure search with the learned potential PET-MAD, 5 runs (102 to 223 atoms): 640 to 1,214 s each on 16 vCPUs (AMD EPYC, Intel Xeon).", "r²SCAN relaxation in our DFT code, 4 runs (102 to 179 atoms): 121 to 198 s each on 16 vCPUs (AMD EPYC, Intel Xeon).", "r²SCAN single point in our DFT code (148 atoms): 358 s on 16 vCPUs (AMD EPYC).", "r²SCAN single point in our DFT code, 3 runs (102 to 179 atoms): 119 to 265 s each on 16 vCPUs (AMD EPYC, Intel Xeon)."]}